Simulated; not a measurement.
{"formula": "ZnNi2O3(O2)", "space_group": "C2/m", "property": "relaxed structure and formation energy", "method": {"name": "r²SCAN+U (U = 2.4 eV on Ni)", "program": "dft", "known_error": "On oxides and halides with a U in our tests, it missed measured formation enthalpies by 0.03 eV per atom and volumes by 1% on average. Its competing phases and elements may have used any of our builds. Put on one zero, their energies agreed within 0.13 meV per atom in nine of ten, but about one magnetic run in fifty ended in another state."}, "notes": ["A learned potential took the relaxation's first steps, and DFT finished it. No distortion of lower symmetry was looked for, except any that an order of spins or orbitals brings, so the crystal may be unstable against one.", "The hull is built from a list of measured and predicted phases of these elements, in the same method. Most of those were relaxed by a learned potential and then loosely by DFT, which in a few left the potential's cell as it was.", "The energies of the metals with a U, and of O₂, F₂ and Cl₂, each have a shift that is fitted to measured formation enthalpies.", "The states at the Fermi level are averaged over about 0.1 eV.", "A label such as Ni1 counts that element's sites, in the structure's order.", "The formation energy is relative to hcp Zn, Ni's fitted energy and O₂'s fitted energy.", "Our list of phases has no other structure of this formula, so none was compared.", "r²SCAN+U can choose the wrong magnetic order, or give one to a crystal that really has none."], "caution": "Some of these results are doubtful; see the notes after them.", "values": {"formation_energy_eV_per_atom": -0.852, "energy_above_hull_meV_per_atom": 217, "band_gap_eV": 0.0, "states_at_fermi_level_per_eV_per_atom": 0.14, "unenhanced_sommerfeld_coefficient_mJ_per_K2_per_mol_of_atoms": 0.33, "density_g_per_cm3": 4.22, "volume_Å3_per_atom": 12.92, "magnetic_order": "antiferromagnetic", "kind_of_order_is_decided_in_this_method": false, "net_moment_μB_per_formula_unit": 0.0, "dimensions_of_bonding": 3, "is_polar": false, "nearest_neighbours_Å": {"O–O": 1.32, "Ni–O": 1.91, "Zn–O": 1.95}, "neighbours": {"Zn": "5 O at 1.95 to 2.16 Å [1 more O at 2.77 Å]", "Ni1 and Ni2": "5 O at 1.91 to 2.01 Å [NiO₅ square pyramid]", "O1": "1 O at 1.32 Å and 1 Ni at 1.98 Å (O–O–Ni 117°)", "O2": "1 O at 1.32 Å, 1 Ni at 2.01 Å and 1 Zn at 2.08 Å", "O3 and O4": "3 Ni at 1.93 to 1.95 Å and 1 Zn at 2.09 to 2.16 Å", "O5": "2 Ni at 1.91 and 1.95 Å and 2 Zn at 1.95 Å"}, "shortest_distances_of_other_pairs_Å": {"Ni–Ni": 2.78, "Zn–Ni": 2.88, "Zn–Zn": 3.81}, "lowest_mixture_of_other_formulas": [{"formula": "ZnNi2O4", "space_group": "I4_1/a", "share_of_atoms": 0.875, "formation_energy_eV_per_atom": -1.222, "structure_is_from": "the Materials Project"}, {"formula": "O2", "share_of_atoms": 0.125}], "energy_above_that_mixture_meV_per_atom": 217}, "structure": {"cell": {"a": 10.781, "b": 3.811, "c": 10.431, "beta": 105.19}, "sites": [["Zn", "4i", 0.0955, 0, 0.2144], ["Ni", "4i", 0.2573, 0, 0.6006], ["Ni", "4i", 0.2656, 0, 0.9083], ["O", "4i", 0.0902, 0, 0.6461], ["O", "4i", 0.0938, 0, 0.7738], ["O", "4i", 0.1991, 0, 0.0634], ["O", "4i", 0.212, 0, 0.4089], ["O", "4i", 0.3659, 0, 0.7822]], "relaxed_in": "r²SCAN+U (U = 2.4 eV on Ni)", "before_relaxation": {"source": "a calculated one from the Alexandria database", "space_group": "C2/m", "cell": {"a": 10.984, "b": 3.852, "c": 10.646, "beta": 104.43}, "sites": [["Zn", "4i", 0.104, 0, 0.2177], ["Ni", "4i", 0.2485, 0, 0.5982], ["Ni", "4i", 0.2569, 0, 0.905], ["O", "4i", 0.0822, 0, 0.6462], ["O", "4i", 0.0852, 0, 0.773], ["O", "4i", 0.2039, 0, 0.0672], ["O", "4i", 0.2181, 0, 0.4098], ["O", "4i", 0.3557, 0, 0.7772]]}}, "notes_on_the_results": {"notes": ["Through its 5 O, Zn shares edges with 4 Ni, and corners with 2 Zn (Zn–O–Zn 156°) and 3 Ni. Through its 5 O, Ni1 shares edges with 2 Zn and 2 Ni, and corners with 1 Zn and 3 Ni (Ni–O–Ni 111 to 158°). Through its 5 O, Ni2 shares edges with 2 Zn and 2 Ni, and corners with 2 Zn and 3 Ni (Ni–O–Ni 111 to 155°).", "The magnetic order is undecided, since the lowest states are too close to rank with confidence.", "Occupations of the d shells' natural orbitals, out of 1 for each spin, with U = 2.4 eV on Ni: Ni1, majority 1.00, 0.99 × 3, 0.86 and minority 1.00, 0.99, 0.97, 0.24, 0.18; Ni2, majority 1.00, 0.99 × 3, 0.85 and minority 1.00, 0.99, 0.98, 0.25, 0.16.", "The electrons with a U may settle in several states, and this is the lowest that a search found in this cell.", "Its electrons could fill whole bands, but these overlap the next by at least 1.38 eV. The crystal's O₂ or O₃ groups have unpaired electrons, which r²SCAN+U spreads into a band. The superoxides of K, Rb and Cs are really insulators (Kováčik et al., 2012, arXiv:1206.1423), and this crystal may well be one too."]}, "run_times": {"relaxation_and_ground_state": ["The learned potential PET-OMat, first guess at the structure, which DFT may not use (16 atoms): 11 s on 4 vCPUs (AMD EPYC).", "r²SCAN+U single point, 5 runs: from 15 s (16 atoms, 48 k-points, spin-polarised) to 19 s (32 atoms, 16 k-points, spin-polarised, light settings) on 4 vCPUs (AMD EPYC), summing to 82 s.", "r²SCAN+U single point, 30 runs (spin-polarised): from 10 s (16 atoms, 120 k-points, light settings) to 77 s (32 atoms, 240 k-points) on 16 vCPUs (AMD EPYC), summing to 10 min.", "r²SCAN+U search for the lowest filling of the orbitals, 2 runs (spin-polarised, light settings): 44 s (32 atoms, 8 k-points) and 68 s (16 atoms, 15 k-points) on 4 vCPUs (AMD EPYC).", "r²SCAN+U relaxation (16 atoms, 180 k-points, spin-polarised, 9 steps): 38 s on 16 vCPUs (AMD EPYC).", "r²SCAN+U single point with band energies (32 atoms, 240 k-points, bands at 179 k-points, spin-polarised): 1.7 min on 16 vCPUs (AMD EPYC).", "Together these used 3.6 vCPU-hours."]}}